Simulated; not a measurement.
{"formula": "Sr2AuAs", "space_group": "Amm2", "property": "plasma frequency and Fermi velocity", "method": {"name": "r²SCAN+rVV10", "program": "The DFT code and BoltzTraP2 26.3.1", "known_error": "In our tests on 28 metals, its plasma frequencies missed the measured ones by 13% in the median and were mostly too high, most of all in the magnets Fe and FeSn, at 1.7 and 2.6 times the measured."}, "notes": ["BoltzTraP2 interpolated the bands from 2020 irreducible k-points. The sums over the Fermi surface are at 300 K, without spin–orbit coupling. The plasma frequency is Drude's, unscreened. All electrons are taken to have one mean free path λ, which isn't calculated. Correlations that make electrons heavier are left out."], "caution": "Some of these results are doubtful; see the notes after them.", "structure": {"cell": {"a": 4.585, "b": 4.275, "c": 11.576}, "sites": [["Sr", "2a", 0, 0, 0], ["Sr", "2b", 0.5, 0, 0.272], ["Au", "2a", 0, 0, 0.7198], ["As", "2b", 0.5, 0, 0.5533]], "relaxed_in": "r²SCAN+rVV10", "starting_structure": "a calculated one from the Alexandria database"}, "values": {"plasma_frequency_eV": 0.38, "rms_fermi_velocity_1e5_m_per_s": 1.81, "resistivity_times_mean_free_path_1e-16_ohm_m2": 686, "lowest_plasma_frequency_eV": 0.2, "highest_plasma_frequency_eV": 0.59, "resistivity_times_mean_free_path_along_best_axis_1e-16_ohm_m2": 319, "resistivity_times_mean_free_path_along_worst_axis_1e-16_ohm_m2": null}, "ground_state": {"method": "r²SCAN+rVV10", "program": "dft", "energy_above_hull_meV_per_atom": 71, "magnetic_order": "none"}, "notes_on_the_results": {"notes": ["The plasma frequency is 0.59 eV along b, 0.23 along a and 0.20 along c, with a root mean square of 0.38. On their own k-mesh, these sums have 0.049 states per eV and atom at the Fermi level.", "The resistivity times λ is 319 × 10⁻¹⁶ Ω m² along b, 1300 along a and 2000 along c, with a harmonic mean of 686. A product of over 999 isn't given as a value, since it is only rough, and the k-mesh's noise can make it far too low.", "In this method it has few carriers, whose number rests on a slight overlap of the bands, so these figures are only rough.", "The remaining notes are on the crystal's structure and ground state.", "Another structure of this formula, one from the Materials Project in space group Fm-3m, lies 33 meV per atom below the crystal.", "The ground state's bands, in r²SCAN+rVV10, touch or overlap only slightly, and that functional can close a real gap."]}, "run_times": {"this_property": ["r²SCAN+rVV10 single point with band energies (4 atoms, 420 k-points, bands at 132 k-points): 35 s on 4 vCPUs (Intel Xeon).", "r²SCAN+rVV10 single point with band energies, 6 runs (4 atoms, 420 k-points): from 4 s to 15 s (both of those: bands at 320 k-points) on 16 vCPUs, summing to 56 s.", "BoltzTraP2, band interpolation and Boltzmann transport, 4 runs (4 atoms, 4 bands): from 3 s (132 irreducible k-points) to 19 s (2,020 irreducible k-points) on 4 vCPUs (Intel Xeon), summing to 30 s.", "Together these used 19 vCPU-minutes."]}}